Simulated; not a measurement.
{"defect": "N in place of O", "stack": "monoclinic HfO₂(010) between W(110) electrodes with 5.6 more O per nm²", "series": ["N in place of O, in a stack of monoclinic HfO₂(010) between W(110) electrodes with 5.6 more O per nm², by its depth", "Impurities in place of O in the middle of the oxide, in a stack of monoclinic HfO₂(010) between W(110) electrodes with 5.6 more O per nm², by the element", "N in place of O in the middle of the oxide, for monoclinic HfO₂ between electrodes, by the electrode"], "model": "The clean cell has 255 atoms and an area of 107 Å², with sides of 10.6 and 10.2 Å. It repeats the electrode and the oxide with no vacuum, so it's a shorted capacitor with two interfaces, whose outer planes of metal are 21.5 Å apart. The electrode is 5 atomic planes of bcc W(110). It's strained by +1.9% and −1.6% in the plane, to fit the oxide, which has r²SCAN's lattice. The oxide has 6 O atoms beyond its formula for each interface. From interface 1 to 2, its planes of 8 cations have 14, 16, 16, 16, 16, 16, 16 and 14 O atoms before, between and after them. The learned potential PET-MAD annealed its faces from 2200 K, with springs that kept the electrode whole and the layers from mixing. r²SCAN took the lowest of 3 such stacks, tried 28 local disturbances on it (none of the last round lowered it by over 0.06 eV), and relaxed its atoms and period. It is one model, and a real interface has many structures.", "method": "Plane-wave PAW DFT, with waves that fade out about a cutoff of 510 eV and end at 561, a shifted 2×2×1 k-mesh and 0.2 eV of Gaussian smearing, extrapolated to none. The meta-GGA r²SCAN and the screened hybrid HSE06 each relaxed all the atoms, and the meta-GGA LAK is a single point on r²SCAN's structures. Each functional's last run had a search for lower electronic states, and a free spin unless a note says otherwise. A hybrid gives the oxide the widest gap of these, and is the least suited to the metal. The learned potential PET-MAD relaxed 13 starts at this site. r²SCAN relaxed 1 of the resulting forms, and then the lowest with its ions moved as for a higher and a lower charge. HSE06 began from r²SCAN's lowest, from any near rival of another charge, and with those moves if a level lay near the Fermi level. Before r²SCAN's lowest form was chosen, another learned potential relaxed 64 distortions of the best so far, and r²SCAN relaxed 1 of the new forms that it gave. The lattice is the clean stack's. Every formation energy includes r²SCAN's step to a 4×4×1 mesh, which is +0.02 eV. The oxide's band edges are its bulk's in the same functional, lined up by the potential at its inner atoms. The cell is neutral, so any charge on the defect comes from the electrodes, whose Fermi level sets it. Every value is for this cell's 9.4 × 10¹³ defects per cm², with no correction to a lone defect. Inside the oxide that density favours smaller charges, lowers a positive defect's levels and raises a negative one's. No value has vibrations or temperature.", "known_errors": "Against 10 measured barriers for electrons, in stacks with stoichiometric interfaces, HSE06 was 1.34 eV off on average (42% of their size), mostly too low. That failed our check, as it did no better between like cases than predicting no change. Against 8 measured barriers for electrons, in stacks with oxidised interfaces, HSE06 was 0.80 eV off on average (25% of their size), mostly too low. That failed our check, as it did no better between like cases than predicting no change. A defect's shift of the barrier had the measured sign in 9 of 9 cases in HSE06, as a median over sites, though 7 of those medians were under 0.1 eV. No formation energy or size of a shift was checked. Where this model's barriers differ from a real gate's, a defect inside the oxide can take another charge there, and its energy differs by about its charge times that. In r²SCAN, doubling the cell's area (at one k-point) lowered the formation energies of charged defects inside the oxide by 0.07 to 0.21 eV in HfO₂ (four cases, averaging 3.5% of their mean size) and by 0.4 to 0.5 eV in SiO₂ (three, 23%). It moved two in amorphous Al₂O₃ by −0.1 and +0.7 eV, the second of which had rebuilt the small cell's glass, and two at an interface by up to 0.06 eV. A harder search, from other random starts, agreed within 0.02 eV in 22 of 23 sampled cases, and lowered one O vacancy in a glass by 1.4 eV (23%). Both used only PET-MAD. Further starts from another learned potential lowered 5 of 50 cases by over 0.1 eV, by a median of 0.4 eV (19%) and up to 4.8, and the method says whether this case had those. No search annealed, so a lower form can still be missed, above all in a glass.", "notes": ["In r²SCAN O142 has left its own site and taken the O's, so the values include that move.", "In HSE06 the bonding also changed over 5 Å from the defect (W1–O238), which is particular to this model, and the bands' shifts include that dipole."], "conventions": "A formation energy exchanges atoms with N₂ molecules and O₂ molecules. Edges and peaks count from the Fermi level, and the near atoms' places from the defect, with z rising through the oxide from interface 1 to 2. The barrier runs from the Fermi level to the oxide's conduction edge, and HSE06's is for its own relaxed stack. The bands' shift fades towards a far electrode because the two are shorted. A peak is one in the density of Kohn–Sham states on the oxide's atoms near the defect, between −5 and +2.8 eV, and isn't a charge transition level. An orbital of both spins that lay wholly on those atoms would count as two states. The defect's charge state counts from the clean site, and is inferred from the count of electrons, the spin and the electrode's gain of Bader electrons, where those agree. Other charge states are given if they were found within 0.7 eV in r²SCAN, or 0.35 in HSE06. The electrode's gain is a tenth to four fifths of the charge, since the oxide's polarisation offsets part of it, and its outer layer can take part.", "the_site_in_the_clean_stack_in_r²SCAN": [{"atom": "O155", "bonds_angstrom": ["Hf 2.03", "Hf 2.05", "Hf 2.15"], "bader_charge": -1.34}], "inferred_charge_state": {"HSE06": "−1", "LAK": "−1", "r²SCAN": "−1"}, "electron_barrier_of_the_clean_interface_eV": {"HSE06": 1.43, "LAK": 1.19, "r²SCAN": 1.08}, "agreement_of_the_functionals": {"formation_energy": "the same sign in all, with a spread of 0.12 eV, or 3% of its mean size"}, "relaxed_structure": {"HSE06": {"bonds_angstrom": {"N256": {"Hf158": 2.0, "Hf134": 2.0, "Hf139": 2.06}}, "new_bonds_between_host_atoms_angstrom": {"W1–O238": 2.39, "O142–Hf159": 2.12, "O142–Hf163": 2.04}, "broken_bonds_angstrom": {"Hf134–O142": 3.69, "O142–Hf158": 3.77}, "largest_move_of_a_host_atom_angstrom": {"within 5 Å": 2.81, "beyond": 0.31}, "near_atoms_angstrom": {"N256": [0.0, 0.0, 0.0], "Hf158": [-0.86, 1.01, 1.49], "Hf134": [0.04, -1.71, -1.04], "Hf139": [1.71, 0.98, -0.59], "O149": [0.56, 2.49, 0.47], "O131": [1.8, -0.72, -1.77], "O154": [-2.68, 0.01, 0.92], "O142": [2.71, -0.03, 0.87], "O166": [-0.91, -0.7, 2.66], "O118": [-0.83, -0.74, -2.68], "O146": [-1.27, -2.65, 0.39], "O123": [0.4, 1.9, -2.26], "O151": [1.39, -2.64, 0.47], "O144": [-2.11, 2.42, 0.4], "Hf132": [-0.8, 3.26, -1.06], "O171": [0.42, 1.9, 3.01], "O126": [-2.23, 1.87, -2.14]}}, "r²SCAN": {"bonds_angstrom": {"N256": {"Hf158": 2.0, "Hf134": 2.0, "Hf139": 2.07}}, "new_bonds_between_host_atoms_angstrom": {"O142–Hf159": 2.12, "O142–Hf163": 2.04}, "broken_bonds_angstrom": {"Hf134–O142": 3.68, "O142–Hf158": 3.76}, "largest_move_of_a_host_atom_angstrom": {"within 5 Å": 2.81, "beyond": 0.09}}}, "electrons": {"HSE06": {"oxide_edges_nearest_the_defect_in_the_clean_stack_eV": {"valence": -4.06, "conduction": 1.63}, "those_edges_as_the_layer_of_defects_shifts_them_eV": {"valence": -3.75, "conduction": 1.94}, "peaks_that_it_adds_in_that_gap": [{"eV": -3.17, "state": "filled", "states_on_the_near_atoms": 1.7, "mostly_on": ["N256"]}, {"eV": -2.77, "state": "filled", "states_on_the_near_atoms": 1.9, "mostly_on": ["N256"]}], "bader_electrons_gained_by_the_electrode": -0.42, "bader_charges": {"N256": -1.7, "Hf158": 2.68, "Hf134": 2.69, "Hf139": 2.7}, "their_changes_from_the_clean_stack": {"Hf158": -0.09, "Hf134": -0.08, "Hf139": -0.07}, "spin_on_the_near_atoms_muB": 0.0, "shift_of_the_oxide's_bands_eV_by_distance_from_that_interface": {"4 Å": 0.16, "7 Å": 0.3, "11 Å": 0.28, "15 Å": 0.18, "18 Å": 0.06}}, "LAK": {"oxide_edges_nearest_the_defect_in_the_clean_stack_eV": {"valence": -3.43, "conduction": 1.37}, "those_edges_as_the_layer_of_defects_shifts_them_eV": {"valence": -3.11, "conduction": 1.69}, "peaks_that_it_adds_in_that_gap": [{"eV": -2.39, "state": "filled", "states_on_the_near_atoms": 2.9, "mostly_on": ["N256"]}], "bader_electrons_gained_by_the_electrode": -0.43, "bader_charges": {"N256": -1.72, "Hf158": 2.69, "Hf134": 2.71, "Hf139": 2.71}, "their_changes_from_the_clean_stack": {"Hf158": -0.09, "Hf134": -0.07, "Hf139": -0.06}, "spin_on_the_near_atoms_muB": 0.0, "shift_of_the_oxide's_bands_eV_by_distance_from_that_interface": {"4 Å": 0.15, "7 Å": 0.3, "11 Å": 0.31, "15 Å": 0.22, "18 Å": 0.1}}, "r²SCAN": {"oxide_edges_nearest_the_defect_in_the_clean_stack_eV": {"valence": -3.33, "conduction": 1.25}, "those_edges_as_the_layer_of_defects_shifts_them_eV": {"valence": -3.02, "conduction": 1.56}, "peaks_that_it_adds_in_that_gap": [{"eV": -2.3, "state": "filled", "states_on_the_near_atoms": 2.6, "mostly_on": ["N256"]}], "bader_electrons_gained_by_the_electrode": -0.39, "bader_charges": {"N256": -1.67, "Hf158": 2.64, "Hf134": 2.65, "Hf139": 2.66}, "their_changes_from_the_clean_stack": {"Hf158": -0.09, "Hf134": -0.08, "Hf139": -0.06}, "spin_on_the_near_atoms_muB": 0.0, "shift_of_the_oxide's_bands_eV_by_distance_from_that_interface": {"4 Å": 0.15, "7 Å": 0.29, "11 Å": 0.3, "15 Å": 0.21, "18 Å": 0.1}}}, "run_times": ["search of the defect's forms with the learned potential PET-MAD (255 atoms): 90 s on 16 vCPUs (Intel Xeon).", "relaxation with r²SCAN (255 atoms): 265 s on 16 vCPUs (AMD EPYC).", "single point with r²SCAN, 4 runs (255 atoms): 250 to 1,774 s each on 32 vCPUs (AMD EPYC, Intel Xeon).", "relaxation with r²SCAN, 4 runs (255 atoms): 540 to 1,142 s each on 32 vCPUs (AMD EPYC, Intel Xeon).", "relaxations with a learned potential, and not DFT (255 atoms): 11 s on one shared H100.", "single point with HSE06, 2 runs (255 atoms): 220 s each on one H200.", "relaxation with HSE06 (255 atoms): 44 s on one H200.", "relaxation with HSE06, 2 runs (255 atoms): 39 to 76 s each on one H100.", "single point with HSE06 (255 atoms): 306 s on one H100.", "single point with LAK, 2 runs (255 atoms): 1,233 to 1,688 s each on 32 vCPUs (AMD EPYC)."]}